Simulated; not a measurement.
{"material": "amorphous SiO₂/largely crystalline HfO₂ with an oxide layer of 50% La and 50% Pr", "family": "dipole layers between amorphous silica and largely crystalline hafnia", "design": {"dopant": "Pr", "codopant": "La", "share": 50}, "added_cations_1e14_per_cm2": {"La": 3.63, "Pr": 3.63}, "method": "Learned potentials made this structure. NEP89 quenched the two films, and PET-MAD relaxed them, and then, with every mass set to 25 u, melted the middle of the stack at 5000 K, held it at 3200 K for 4.5 ps, cooled it to 1400 K in 9 ps and then to 100 K, and relaxed it. r²SCAN in our DFT code at 500 eV (PAW, Γ point, dipole correction) then relaxed it for up to 12 steps, towards 0.12 eV/Å. Atoms tagged 0 stayed where the potentials put them, and those tagged 2 moved as one body. The undoped stacks' and crystalline oxides' values were calculated beforehand in our DFT code, with the same PAW files. A threshold shift is the vacuum step of a blank, which is the same stack with a layer of HfO₂, less this stack's. The learned potential is poor for open 4f shells, so it melted La in place of Pr, and only the DFT relaxation tells the two apart. There Pr is trivalent, with its 4f electrons held in the core, so their levels are left out of the gap.", "check_against_measurements": "This method missed its check: for six elements, differences between mean shifts were 0.32 V off, where 0.25 was allowed and predicting no change gives 0.44. That supports a large change's direction, and not its size. The other quantities are unchecked. No measured shift was compared for Pr.", "limits": "There is no silicon channel, gate metal or fixed charge, and the layer was put at the interface by hand. The potentials have no explicit long-range electrostatics. PET-MAD's energies favour large dipoles more than r²SCAN's do, so it probably exaggerates differences between layers. The slab's free faces can set its gap. The melt's height is fixed by an assumed volume for each oxide, which the added thickness mostly repeats.", "note": "This is one small glass. Its step scatters from glass to glass by 0.6 to 1.2 V, depending on the layer, so only the mean of many is a prediction. A state's shares are as our DFT code divides it among the atoms, and another division would give other shares.", "caution": "Some of these results are doubtful; see the notes after them.", "zero_of_the_shifts": "The blank only adds HfO₂ to HfO₂, which should shift nothing, yet its vacuum step lies 0.26 ± 0.05 V from that of the stack with no layer, for an unknown cause. So the zero of these shifts is unsure by about that much, and those from the blank were mostly more negative than the measured ones.", "threshold_shift_of_all_cells_V": {"mean": -0.665, "standard_error": 0.074, "cells": 126, "mean_from_the_stack_with_no_layer": -0.4}, "r2SCAN": {"vacuum_step_hafnia_less_silica_eV": -0.109, "slab_gap_eV": 3.714, "highest_filled_state_shares": {"O": 0.95, "Si": 0.0, "Hf": 0.05, "La": 0.0, "Pr": 0.0}, "lowest_empty_state_shares": {"O": 0.21, "Si": 0.02, "Hf": 0.08, "La": 0.69, "Pr": 0.0}, "threshold_shift_V": -0.807, "largest_force_left_eV_per_angstrom": 0.056, "dopants": {"La": {"effective_coordination_number": 5.17, "oxygen_bond_angstrom": 2.408, "share_of_its_oxygens_on_Si": 0.47, "share_of_its_oxygens_on_Hf": 0.58}, "Pr": {"effective_coordination_number": 6.51, "oxygen_bond_angstrom": 2.462, "share_of_its_oxygens_on_Si": 0.39, "share_of_its_oxygens_on_Hf": 0.74}}, "Si_O_Si_bridges": 42, "oxygens_on_one_Si": 12, "O_O_bonds": 0}, "structure_from_the_learned_potentials": {"cell_angstrom": [10.5, 10.5, 30.0], "elements": "O O O O O O O O O O Si O O Si O Si O Si Si Si O O Si O Si Si O O O O O O O O O Si Si Si Si O O O O Si Si Si Si O O O O O O Si O Si Si Si O Si Si O O O Si O O O O O O O O O Hf O O Hf O O O O Hf Hf O Hf Hf O O O O O O O Hf Hf Hf O O O Hf O O O O Hf O O O O O Hf Hf O O O O Hf O O O Hf Hf O O Hf Hf O O O Hf O Hf O O Hf Hf O Hf O Hf O O O O La O O O O Pr O O La Pr O O La Pr La O Pr O O", "tags": "11111101011001100110110011000111111010000000110010101101010001010100000021221212222211112112111112211221111222121222221121212211222221111121221111111111111111111111", "positions_angstrom": [[0.572, 6.675, 11.017], [7.174, 6.055, 13.31], [8.568, 9.487, 10.591], [0.339, 10.48, 11.116], [10.322, 4.17, 10.666], [0.419, 7.743, 13.379], [4.453, 9.65, 7.078], [5.355, 3.048, 15.071], [8.537, 1.467, 6.629], [8.731, 6.058, 11.46], [3.513, 5.327, 11.988], [7.376, 3.233, 5.316], [0.946, 4.693, 7.318], [0.677, 0.89, 12.403], [5.649, 0.263, 10.957], [6.876, 3.673, 9.24], [5.668, 2.308, 6.841], [3.251, 10.044, 13.725], [1.267, 3.458, 10.725], [7.638, 4.477, 6.357], [7.094, 4.505, 10.627], [7.009, 2.09, 9.669], [7.037, 1.801, 6.102], [3.736, 7.984, 9.137], [7.652, 4.934, 12.149], [9.866, 10.089, 9.857], [4.227, 7.091, 6.73], [0.634, 2.072, 6.91], [2.06, 8.692, 7.211], [2.085, 0.416, 13.039], [2.658, 6.54, 12.66], [4.506, 5.985, 10.92], [4.207, 0.282, 14.748], [10.051, 1.108, 13.519], [6.703, 9.574, 12.981], [10.15, 5.696, 7.342], [4.352, 4.296, 14.808], [1.544, 3.213, 7.647], [5.978, 0.838, 9.488], [6.539, 0.26, 5.724], [0.088, 8.867, 9.044], [5.784, 6.479, 8.707], [7.687, 3.846, 7.855], [4.573, 2.698, 7.967], [5.533, 9.424, 11.869], [4.933, 7.158, 9.91], [0.469, 8.68, 7.462], [9.09, 5.178, 6.217], [5.812, 8.16, 10.866], [5.279, 3.87, 8.882], [4.065, 9.283, 12.532], [10.352, 9.984, 6.686], [1.142, 2.377, 11.894], [0.879, 8.267, 14.883], [9.738, 0.863, 8.816], [1.046, 6.426, 12.592], [5.798, 6.813, 7.1], [9.923, 5.693, 10.398], [4.536, 1.378, 8.923], [9.944, 0.983, 7.216], [3.575, 8.362, 7.548], [5.059, 5.646, 15.439], [6.461, 5.6, 6.27], [1.638, 1.762, 16.246], [6.073, 9.755, 6.941], [2.495, 4.411, 11.132], [9.519, 5.755, 8.835], [6.605, 8.215, 6.789], [3.15, 3.108, 7.307], [6.627, 10.364, 8.357], [1.504, 2.949, 9.235], [10.481, 7.232, 6.945], [4.644, 1.304, 22.866], [10.075, 9.118, 15.372], [1.142, 8.025, 24.256], [1.139, 9.279, 22.673], [2.074, 3.13, 20.06], [6.391, 5.441, 23.155], [5.178, 6.435, 18.855], [1.144, 6.554, 22.868], [6.39, 4.066, 24.626], [8.138, 9.281, 22.673], [9.892, 5.443, 23.156], [4.644, 2.774, 24.257], [6.056, 9.988, 18.722], [0.883, 1.625, 20.614], [2.23, 2.844, 17.918], [8.588, 9.415, 17.926], [8.141, 6.557, 22.866], [9.736, 2.563, 21.016], [10.052, 10.246, 20.594], [1.145, 4.028, 22.676], [6.464, 5.429, 21.039], [7.221, 7.563, 16.517], [4.758, 4.81, 20.059], [1.239, 5.136, 20.227], [6.028, 8.107, 18.071], [2.894, 1.626, 24.683], [2.891, 4.067, 24.634], [5.769, 3.001, 19.868], [7.811, 2.632, 20.585], [9.887, 1.628, 24.683], [2.894, 6.878, 24.684], [6.78, 0.636, 21.014], [0.649, 9.065, 18.003], [7.138, 5.907, 15.439], [2.423, 0.265, 21.032], [6.391, 9.318, 24.631], [8.142, 1.309, 22.857], [4.642, 6.556, 22.864], [3.166, 9.393, 19.063], [9.889, 0.192, 23.157], [8.045, 9.976, 19.841], [6.39, 6.875, 24.683], [9.892, 6.877, 24.682], [4.648, 9.28, 22.671], [4.639, 4.029, 22.675], [2.891, 0.192, 23.156], [3.079, 5.372, 21.018], [8.155, 1.481, 18.951], [1.141, 1.304, 22.873], [8.185, 6.174, 20.322], [4.643, 8.025, 24.255], [0.818, 4.554, 18.26], [2.892, 9.318, 24.625], [8.142, 2.776, 24.252], [9.637, 7.886, 17.116], [1.547, 7.042, 19.671], [8.142, 4.033, 22.67], [6.396, 1.624, 24.68], [8.141, 8.026, 24.257], [9.89, 4.069, 24.627], [6.394, 0.189, 23.155], [0.517, 5.108, 13.277], [9.789, 3.145, 16.37], [9.247, 4.661, 17.521], [1.426, 9.007, 19.846], [9.182, 6.032, 15.97], [1.142, 2.777, 24.26], [3.712, 4.323, 18.313], [2.893, 5.439, 23.16], [9.887, 9.319, 24.628], [9.962, 5.639, 21.07], [3.879, 1.605, 17.986], [9.242, 6.543, 18.558], [8.566, 8.343, 12.472], [7.432, 8.012, 19.927], [1.106, 7.207, 16.072], [0.949, 1.324, 18.65], [2.322, 9.006, 14.668], [3.203, 6.311, 17.15], [2.881, 4.232, 15.524], [7.282, 4.451, 16.774], [4.549, 0.636, 20.124], [9.721, 0.834, 16.936], [7.905, 3.595, 12.977], [4.224, 4.461, 13.153], [6.141, 2.437, 17.357], [0.75, 3.227, 14.567], [6.902, 1.627, 13.86], [7.526, 1.296, 15.885], [3.016, 10.183, 16.877], [8.25, 4.282, 19.351], [4.436, 8.24, 16.912]]}, "structure_after_r2SCAN": {"cell_angstrom": [10.5, 10.5, 30.0], "elements": "O O O O O O O O O O Si O O Si O Si O Si Si Si O O Si O Si Si O O O O O O O O O Si Si Si Si O O O O Si Si Si Si O O O O O O Si O Si Si Si O Si Si O O O Si O O O O O O O O O Hf O O Hf O O O O Hf Hf O Hf Hf O O O O O O O Hf Hf Hf O O O Hf O O O O Hf O O O O O Hf Hf O O O O Hf O O O Hf Hf O O Hf Hf O O O Hf O Hf O O Hf Hf O Hf O Hf O O O O La O O O O Pr O O La Pr O O La Pr La O Pr O O", "tags": "11111101011001100110110011000111111010000000110010101101010001010100000021221212222211112112111112211221111222121222221121212211222221111121221111111111111111111111", "positions_angstrom": [[0.675, 6.679, 10.795], [7.073, 6.145, 13.136], [8.718, 9.582, 10.743], [0.551, 10.644, 10.949], [10.32, 4.178, 10.642], [0.556, 7.935, 13.017], [4.453, 9.65, 7.078], [5.206, 3.052, 14.955], [8.537, 1.467, 6.629], [8.795, 6.102, 11.45], [3.543, 5.37, 11.892], [7.376, 3.233, 5.316], [0.946, 4.693, 7.318], [0.977, 0.948, 12.264], [5.655, 0.27, 10.962], [6.876, 3.673, 9.24], [5.668, 2.308, 6.841], [3.392, 10.076, 13.483], [1.302, 3.555, 10.681], [7.638, 4.477, 6.357], [7.139, 4.584, 10.542], [6.999, 2.096, 9.69], [7.037, 1.801, 6.102], [3.736, 7.984, 9.137], [7.652, 5.006, 12.068], [9.952, 10.125, 9.879], [4.227, 7.091, 6.73], [0.634, 2.072, 6.91], [2.06, 8.692, 7.211], [2.502, 0.525, 12.56], [2.742, 6.627, 12.53], [4.636, 6.007, 10.925], [4.377, 0.317, 14.474], [10.486, 1.057, 13.507], [6.726, 9.571, 12.935], [10.15, 5.696, 7.342], [4.239, 4.313, 14.703], [1.544, 3.213, 7.647], [5.978, 0.838, 9.488], [6.539, 0.26, 5.724], [0.088, 8.867, 9.044], [5.784, 6.479, 8.707], [7.687, 3.846, 7.855], [4.573, 2.698, 7.967], [5.606, 9.371, 11.798], [4.966, 7.184, 9.892], [0.469, 8.68, 7.462], [9.09, 5.178, 6.217], [5.93, 8.194, 10.731], [5.279, 3.87, 8.882], [4.161, 9.086, 12.444], [10.352, 9.984, 6.686], [1.264, 2.528, 11.898], [0.89, 8.412, 14.552], [9.738, 0.863, 8.816], [1.14, 6.545, 12.371], [5.798, 6.813, 7.1], [9.95, 5.71, 10.374], [4.536, 1.378, 8.923], [9.944, 0.983, 7.216], [3.575, 8.362, 7.548], [4.946, 5.678, 15.253], [6.461, 5.6, 6.27], [1.704, 1.78, 15.8], [6.073, 9.755, 6.941], [2.529, 4.554, 10.938], [9.519, 5.755, 8.835], [6.605, 8.215, 6.789], [3.15, 3.108, 7.307], [6.627, 10.364, 8.357], [1.504, 2.949, 9.235], [10.481, 7.232, 6.945], [4.658, 1.399, 22.375], [9.97, 9.13, 14.94], [1.155, 8.12, 23.764], [1.153, 9.374, 22.181], [2.079, 3.18, 19.607], [6.404, 5.536, 22.664], [5.025, 6.587, 18.516], [1.158, 6.649, 22.377], [6.404, 4.161, 24.134], [8.151, 9.376, 22.182], [9.905, 5.538, 22.664], [4.657, 2.869, 23.766], [6.08, 10.191, 18.192], [0.87, 1.66, 20.093], [2.26, 2.962, 17.437], [8.738, 9.555, 17.501], [8.155, 6.652, 22.374], [9.803, 2.709, 20.548], [10.056, 10.337, 20.156], [1.158, 4.123, 22.184], [6.466, 5.56, 20.57], [7.114, 7.633, 16.296], [4.752, 4.887, 19.66], [1.231, 5.142, 19.809], [5.831, 8.252, 17.711], [2.907, 1.721, 24.192], [2.904, 4.162, 24.143], [5.82, 3.083, 19.494], [7.862, 2.741, 20.191], [9.9, 1.723, 24.192], [2.907, 6.973, 24.192], [6.795, 0.702, 20.56], [0.808, 9.165, 17.566], [7.016, 5.978, 15.236], [2.432, 0.339, 20.546], [6.404, 9.413, 24.14], [8.155, 1.404, 22.366], [4.655, 6.651, 22.373], [3.313, 9.351, 18.724], [9.902, 0.286, 22.665], [8.071, 10.089, 19.352], [6.404, 6.97, 24.191], [9.905, 6.972, 24.19], [4.661, 9.376, 22.179], [4.652, 4.124, 22.183], [2.904, 0.287, 22.664], [3.059, 5.444, 20.569], [8.198, 1.597, 18.531], [1.154, 1.399, 22.381], [8.187, 6.314, 19.904], [4.656, 8.12, 23.764], [0.841, 4.653, 17.825], [2.905, 9.414, 24.133], [8.155, 2.87, 23.76], [9.674, 7.964, 16.77], [1.618, 7.052, 19.151], [8.155, 4.128, 22.178], [6.41, 1.72, 24.189], [8.154, 8.121, 23.765], [9.903, 4.164, 24.136], [6.407, 0.284, 22.664], [0.554, 5.283, 13.093], [9.784, 3.224, 16.032], [9.238, 4.749, 17.149], [1.536, 9.019, 19.431], [9.102, 6.153, 15.618], [1.155, 2.872, 23.768], [3.742, 4.393, 17.952], [2.906, 5.534, 22.669], [9.9, 9.414, 24.137], [9.976, 5.761, 20.607], [3.879, 1.702, 17.618], [9.306, 6.64, 18.182], [8.592, 8.354, 12.598], [7.414, 8.136, 19.429], [1.099, 7.309, 15.689], [0.941, 1.422, 18.136], [2.252, 9.289, 14.418], [3.076, 6.428, 16.942], [2.757, 4.26, 15.41], [7.269, 4.489, 16.48], [4.576, 0.769, 19.723], [9.804, 0.889, 16.379], [7.85, 3.664, 12.896], [4.102, 4.4, 13.046], [6.235, 2.38, 17.086], [0.729, 3.324, 14.274], [6.588, 1.655, 13.594], [7.558, 1.324, 15.452], [3.017, 10.306, 16.569], [8.271, 4.402, 18.975], [4.326, 8.321, 16.447]]}, "notes_on_the_results": {"known_limit": "Where our DFT code holds a lanthanide's 4f shell in the core, it uses pslibrary's PAW files with an added f projector. That projector was set by agreement with VASP, so a repeat in VASP isn't wholly independent. "}, "run_times": ["melt and quench of 2 cells with the learned potential PET-MAD, 64 runs (164 atoms): 2,612 to 6,873 s each on 4 vCPUs (AMD EPYC, Intel Xeon).", "r²SCAN relaxation in our DFT code, 126 runs (164 atoms): 172 to 1,145 s each on 16 vCPUs (AMD EPYC, Intel Xeon).", "HSE06 single point in our DFT code, 4 runs (164 atoms): 485 to 807 s each on 16 vCPUs (AMD EPYC, Intel Xeon)."]}